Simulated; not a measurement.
{"property": "core-level binding energies and their shifts (XPS)", "surface": "amorphous Si₃N₄ with 4.3 NH₂ and 4.3 NH per nm²", "species": "butanal (butanal), after a reaction on the surface. Its O is bonded to 1 Si of the surface; 1 of its C is bonded to 1 N of the surface. It has gone into one of the slab's bonds. Within the slab 1 Si–N bond opened.", "structure_from": "r²SCAN+rVV10 in our DFT code relaxed it, after a search with a learned potential. That search was for the whole adsorbate and met this product on the way, so other products may lie lower, and the barrier to it wasn't calculated. In that functional it lies at -1.65 eV from the clean slab and the free adsorbate.", "series": ["Core levels of the products of the adsorption of aldehydes and ketones on amorphous Si₃N₄ with 4.3 NH₂ and 4.3 NH per nm², changing the groups on the carbonyl"], "slab": "The slab was cut from a glass that learned NEP potentials quenched from the melt, and that r²SCAN+rVV10 relaxed to zero stress. Its lower part is held, and the cut bonds there are capped with H. The learned PET-MAD-S 1.6 annealed both the glass and the slab's top, and r²SCAN+rVV10 then chose among several forms. Here its cell has 31 Si, 46 N, 36 H, 4 C and O in all, on 1.16 nm², which makes 0.86 of the added species per nm². This is one patch of 1.2 nm² of one glass, whose sites differ from each other and from other patches'. Its top has tetrahedra that share an edge, which may be unusually reactive. The clean face is metastable, as a rearranged form of a slab of 105 atoms lies about 2.9 eV lower in r²SCAN+rVV10.", "definition": "A binding energy is the energy that takes one electron out of that atom's core shell, with the other electrons relaxed and the nuclei held, as in the main line of an X-ray photoelectron spectrum (XPS). It counts from the clean face's vacuum level, with the substrate's own lines held where they are on the clean face, as spectra are aligned in practice. A measured spectrum counts from the sample's Fermi level, and so lies several eV lower, so it's the distances between the lines here, the substrate's included, that compare with one. A shift is this line less the other, so that a positive one is a higher binding energy. Its initial-state part is the change in the depth of the shell's Kohn–Sham level without a hole, and its final-state part is the rest, which is negative where the hole is better screened. Satellites, multiplets and vibrations are left out.", "method": "Plane-wave PAW DFT in VASP 6.6.1, in r²SCAN, HSE06 and PBEsol, all on that one structure, with a cutoff of 450 eV, real-space projectors, Gaussian smearing of 0.05 eV, the Γ point, and the Coulomb kernel cut off across the vacuum. The PAW files are Si_GW, N_GW, H, C and O. Each energy is the difference of two self-consistent total energies, with and without the hole (ΔSCF). The hole is spherical and has no spin, and the rest of the core is frozen. The runs have no spin. The electron leaves the slab. Our own classical correction turns the thin slab, with a hole in every cell, into a thick solid with one hole. It treats the hole as a charge in a layered dielectric (after Komsa and Pasquarello, Phys. Rev. Lett. 110, 095505, 2013), whose permittivity is the slab's own answer to a field in r²SCAN. With a hole the bands' fillings are held, with few or no empty bands, so VASP's warnings of too few bands and of their order are expected. The energy is minimised until a step gains under 3 meV, or for at most 16 steps (twice, if those still gain over 30), in PBEsol from the ground state's orbitals, and then in each other functional from the last one's. That aims at the state which grows out of the ground state, though where the hole pulls an empty level down, electrons can drift into it. Charges are Bader's, from critic2, and count the hole's own. They're only a rough guide to a shift, since a hole makes its atom's basin swell, and the border between two atoms of one element moves easily. So a species' gain of Bader electrons overstates what the hole draws from the slab, most of all where its atom is bonded to the surface. A bond here is a distance within about 0.4 Å of the sum of two covalent radii.", "scale": "The calculation gives only differences, so each functional is made to match one measured line of each element, which no shift depends on: O 1s at 539.9 eV in H2O gas (as given by Ozaki et al., 2016); C 1s at 290.84 eV in CH4 gas (as given by Wang and Chong, 2025); Si 2p3/2 at 107.1 eV in SiH4 gas (our estimate from the 107.3 eV that Ozaki et al., 2016 give for Si 2p, which we take for the doublet's centre); N 1s at 405.52 eV in NH3 gas (as given by Jana and Herbert, 2023).", "known_errors": "Our lab check was on OH, water and small molecules on oxides, half of them on TiO₂. r²SCAN missed 14 measured shifts between two lines of one element in one sample by 0.30 eV on average, or 11% of their mean size (HSE06 by 0.31 eV and PBEsol by 0.29 eV), and by 1.1 at most, and had the right sign in 14 of the 14 of 0.2 eV or more. It missed 4 distances between lines of unlike elements by 0.34 eV on average, or 0.16% (HSE06 by 0.26 eV and PBEsol by 0.53 eV), and by 0.5 at most. That met our own marks. It had no case like this one, with such a species on this sort of substrate, so these values' errors may be larger. On the molecules by which we chose the PAW files, r²SCAN's shifts differed on average from those of all-electron PySCF, whose whole core relaxes, by 0.03 eV for O (2%; 8 molecules; 0.05 eV in the final-state part alone), 0.05 eV for C (1%; 10 molecules; 0.03 eV in the final-state part alone), 0.18 eV for Si (7%; 6 molecules; 0.11 eV in the final-state part alone) and 0.04 eV for N (1%; 8 molecules; 0.02 eV in the final-state part alone). In tests on a few insulators and semiconductors, a line moved by 0.03 eV on average and 0.16 at most with the holes twice as far apart, at the same coverage (21 holes, in PBEsol); by 0.03 eV on average and 0.10 at most with a thicker slab (9 holes, in PBEsol); by 0.01 eV on average and 0.08 at most with a finer k-mesh (15 holes, in PBEsol); by 0.03 eV on average and 0.13 at most with a cutoff of 600 eV and exact projectors (9 holes, in r²SCAN). Between our thin slabs of one compound, the distance of the substrate's own lines from each other varies by up to about 0.4 eV (0.7 in SrTiO₃). No shift of a surface species from a free molecule was checked against measurements, and such a one also has the error of the face's vacuum level. The lines are for this coverage, and include the field of the species in the other cells. In three PBEsol tests outside metals, a quarter of the coverage moved a line by 0.14 to 0.37 eV, or 14 to 27% of the species' change to the vacuum level. A line also depends on its structure: bonds 0.02 Å shorter moved one molecule's Hf 4f by 0.22 eV.", "substrate": {"about": "Its own lines are of a hole on one atom near the clean slab's middle, which is only 5 Å under its outermost atoms, moved by their initial-state shifts to the mean of that element's atoms there.", "binding_energy_eV": {"Si 2p3/2": {"r²SCAN": 105.23, "HSE06": 105.27, "PBEsol": 105.11}, "N 1s": {"r²SCAN": 401.02, "HSE06": 401.07, "PBEsol": 401.17}}, "standard_deviation_of_those_atoms'_levels_in_r²SCAN_eV": {"Si": 0.29, "N": 0.36}, "electronic_permittivity_in_the_slab's_middle_in_r²SCAN": 4.1, "change_of_the_vacuum_level_from_the_clean_face's_in_r²SCAN_eV": 0.18}, "lines": [{"line": "O 1s", "atom": "O1", "which_is": "O in C4H8O, bonded to C, and to Si of the surface", "atoms_like_it_with_itself": 1, "bond_lengths_ang": {"C": [1.44], "surface Si": [1.67]}, "height_over_the_clean_face's_outermost_heavy_atom_ang": -0.6, "binding_energy_eV": {"r²SCAN": 535.31, "HSE06": 535.28, "PBEsol": 535.4}, "shifts": [{"from": "free butanal's O bonded to C", "eV": {"r²SCAN": -2.89, "HSE06": -2.92, "PBEsol": -2.89}, "initial-state_part_in_r²SCAN_eV": -1.07, "final-state_part_in_r²SCAN_eV": -1.82}], "in_r²SCAN": {"bader_charge_without_and_with_the_hole_e": [-1.41, -0.82], "species'_gain_of_bader_electrons_with_the_hole": 0.32, "correction_for_the_hole's_images_already_included_eV": 2.52}}, {"line": "C 1s", "atom": "C2", "which_is": "C in C4H8O, bonded to H, O and C, and to N of the surface", "atoms_like_it_with_itself": 1, "bond_lengths_ang": {"H": [1.1], "O": [1.44], "C": [1.52], "surface N": [1.43]}, "height_over_the_clean_face's_outermost_heavy_atom_ang": 0.3, "binding_energy_eV": {"r²SCAN": 290.94, "HSE06": 291.02, "PBEsol": 290.92}, "shifts": [{"from": "free butanal's C bonded to H, O and C", "eV": {"r²SCAN": -2.71, "HSE06": -2.77, "PBEsol": -2.67}, "initial-state_part_in_r²SCAN_eV": -0.89, "final-state_part_in_r²SCAN_eV": -1.82}], "in_r²SCAN": {"bader_charge_without_and_with_the_hole_e": [0.9, -0.26], "species'_gain_of_bader_electrons_with_the_hole": 0.73, "correction_for_the_hole's_images_already_included_eV": 2.65}}, {"line": "C 1s", "atom": "C3", "which_is": "C in C4H8O, bonded to 2 H and 2 C", "atoms_like_it_with_itself": 2, "bond_lengths_ang": {"H": [1.09, 1.1], "C": [1.52, 1.52]}, "height_over_the_clean_face's_outermost_heavy_atom_ang": 1.6, "binding_energy_eV": {"r²SCAN": 289.07, "HSE06": 289.11, "PBEsol": 289.12}, "shifts": [{"from": "free butanal's C bonded to 2 H and 2 C (the one at 291.14 eV in r²SCAN, 1.50 and 1.52 Å from its heavy neighbours)", "eV": {"PBEsol": -2.06}, "initial-state_part_in_r²SCAN_eV": -0.93, "final-state_part_in_r²SCAN_eV": -1.14}], "in_r²SCAN": {"bader_charge_without_and_with_the_hole_e": [0.09, -1.08], "species'_gain_of_bader_electrons_with_the_hole": 0.21, "range_of_the_like_atoms'_initial-state_shifts_from_this_one_eV": [0.0, 0.08], "correction_for_the_hole's_images_already_included_eV": 2.89}}, {"line": "C 1s", "atom": "C4", "which_is": "C in C4H8O, bonded to 3 H and C", "atoms_like_it_with_itself": 1, "bond_lengths_ang": {"H": [1.09, 1.09, 1.09], "C": [1.52]}, "height_over_the_clean_face's_outermost_heavy_atom_ang": 3.6, "binding_energy_eV": {"r²SCAN": 289.56, "HSE06": 289.57, "PBEsol": 289.56}, "shifts": [{"from": "free butanal's C bonded to 3 H and C", "eV": {"r²SCAN": -1.23, "HSE06": -1.23, "PBEsol": -1.25}, "initial-state_part_in_r²SCAN_eV": -0.45, "final-state_part_in_r²SCAN_eV": -0.78}], "in_r²SCAN": {"bader_charge_without_and_with_the_hole_e": [0.1, -1.12], "species'_gain_of_bader_electrons_with_the_hole": 0.12, "correction_for_the_hole's_images_already_included_eV": 3.19}}, {"line": "Si 2p3/2", "atom": "Si5", "which_is": "surface Si bonded to 3 N, and to O of the species", "atoms_like_it_with_itself": 1, "bond_lengths_ang": {"N": [1.7, 1.71, 1.73], "species O": [1.67]}, "height_over_the_clean_face's_outermost_heavy_atom_ang": -2.2, "binding_energy_eV": {"r²SCAN": 105.22, "HSE06": 105.25, "PBEsol": 105.1}, "shifts": [{"from": "the substrate's own line", "eV": {"r²SCAN": -0.02, "HSE06": -0.02, "PBEsol": -0.01}, "initial-state_part_in_r²SCAN_eV": -0.18, "final-state_part_in_r²SCAN_eV": 0.16}], "in_r²SCAN": {"bader_charge_without_and_with_the_hole_e": [3.1, 3.13], "correction_for_the_hole's_images_already_included_eV": 2.33}}, {"line": "N 1s", "atom": "N6", "which_is": "surface N bonded to H and Si, and to C of the species", "atoms_like_it_with_itself": 1, "bond_lengths_ang": {"H": [1.01], "Si": [1.73], "species C": [1.43]}, "height_over_the_clean_face's_outermost_heavy_atom_ang": -0.4, "binding_energy_eV": {"r²SCAN": 402.07, "HSE06": 402.1, "PBEsol": 402.14}, "shifts": [{"from": "the substrate's own line", "eV": {"r²SCAN": 1.05, "HSE06": 1.03, "PBEsol": 0.98}, "initial-state_part_in_r²SCAN_eV": 0.48, "final-state_part_in_r²SCAN_eV": 0.57}], "in_r²SCAN": {"bader_charge_without_and_with_the_hole_e": [-1.61, -1.4], "correction_for_the_hole's_images_already_included_eV": 2.52}}], "agreement_of_the_functionals": {"shifts_whose_sign_they_agree_on": 5, "shifts_whose_sign_they_disagree_on": 0, "other_shifts_within_0.1_eV_of_zero_in_one_or_more": 1, "their_mean_span": "0.04 eV, or 2% of the shifts' mean size"}, "clean_face's_top_atoms'_binding_energies_in_r²SCAN_eV": ["N bonded to 2 H and Si, 1.0 Å deep: 402.50", "Si bonded to 4 N, 2.6 Å deep: 105.38", "N bonded to H and 2 Si, 2.2 Å deep: 401.38", "N bonded to 3 Si, 3.2 Å deep: 400.43", "N bonded to 3 Si, 3.0 Å deep: 401.13"], "structure": {"about": "In Å, with z along the outward normal. The atoms with lines are numbered, and the rest of the species and the slab's nearest atoms follow.", "cell_ang": [[10.728, 0.0, 0.0], [0.593, 10.854, 0.0], [0.0, 0.0, 24.0]], "atoms": ["O1 0.00 0.00 0.00", "C2 1.06 0.45 0.87", "C3 0.95 -0.30 2.18", "C4 -0.47 -0.87 4.20", "Si5 0.09 0.23 -1.65", "N6 2.33 0.25 0.24", "C -0.41 -0.17 2.85", "H -1.45 -0.78 4.67", "H 0.27 -0.45 4.89", "H -0.25 -1.94 4.10", "H -1.17 -0.59 2.19", "H -0.66 0.89 2.97", "H 1.17 -1.36 2.00", "H 1.73 0.08 2.85", "H 0.91 1.52 1.03", "H 2.57 -0.73 0.20", "N -1.54 0.56 -1.98", "N 1.21 1.43 -2.15", "N 0.72 -1.19 -2.43", "Si 2.65 1.06 -1.26", "H -2.76 -0.48 0.57", "H 1.13 -2.50 -0.11", "N 3.42 -0.25 -2.16", "N 1.79 4.15 0.68", "Si -2.55 -0.77 -1.71", "N 3.35 2.63 -0.92", "H 2.52 3.86 1.32", "H 2.39 -3.46 0.38", "Si -1.96 2.06 -2.75", "Si -0.37 -2.49 -2.79", "Si 2.30 -1.17 -3.11", "N 1.58 -3.40 -0.22", "N -1.72 -2.24 -1.77", "N -0.67 2.18 -3.89", "Si 0.76 2.81 -3.22", "N -3.40 -0.65 -0.20", "Si 2.24 4.00 -0.97", "H -2.52 2.39 -0.55", "H 1.37 5.01 1.01"]}, "run_times": ["the ground state of a slab in VASP, in PBEsol and then r²SCAN and then HSE06, with its answer to a field (118 atoms): 601 s on 16 vCPUs (AMD EPYC).", "a core hole of a slab in VASP, in PBEsol and then r²SCAN and then HSE06, 6 runs (118 atoms): 380 to 689 s each on 16 vCPUs (AMD EPYC, Intel Xeon)."]}